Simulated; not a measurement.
{"formula": "NaTbO2", "space_group": "I4_1/amd", "property": "phonon spectrum", "method": {"name": "harmonic phonons by finite displacements in r²SCAN", "program": "Our DFT code for the forces and phonopy 4.13 for the interpolation, with our own scripts for the force constants and sums", "known_error": "In our tests of r²SCAN on insulators without moments, the highest optical frequency at Γ, without any longitudinal shift, was typically 1.3% from the measured one (91 crystals) and the entropy at 298 K 1.2% (62), with nine in ten within about 6 and 4%, but one soft polar mode was 30% too low."}, "notes": ["The force constants are from frozen waves at 10 distinct wavevectors, on a superlattice that is at least 13 Å across.", "The LO–TO splitting is from Born charges and ε∞ found by perturbation theory in our DFT code with r²SCAN.", "The optical frequencies at Γ are without the shift of the longitudinal modes.", "The sums over the modes are given whether or not the crystal survives to each temperature, and leave out anharmonicity and thermal expansion.", "The sums also lack the part of the 4f electrons that are held in the core.", "An instability between the calculated wavevectors could be missed, as could a weak one to a uniform strain.", "The Debye temperature is that of a Debye spectrum with the same mean frequency, and can lie far from the usual one, which rests on the sound waves.", "The dispersion's lines are in the reciprocal axes of the conventional cell, and run from Γ up to the wave that doubles the primitive cell. A point with * is interpolated, which is least sure for the lowest branches, and can make a real mode imaginary. At ζ = 0 the longitudinal modes have their shift for that direction.", "Wavevectors q are in the reciprocal axes of the conventional cell.", "Our tests of these vibrations against measurement had no crystal with a partly filled 4f shell in the core.", "The remaining notes are on the crystal's structure and ground state.", "Tb is calculated as trivalent, with its 4f electrons held in the core, so their moment and levels are left out. Its PAW file is pslibrary's, regenerated with an added f projector that was set by agreement with VASP.", "Tb's filled 4f level can really lie above the anions' bands, and narrow the gap greatly.", "The gap in r²SCAN is usually too narrow, unless a real 4f level lies inside it."], "caution": "The crystal's structure or ground state is in some doubt; see the notes after the results.", "structure": {"origin_choice": 2, "cell": {"a": 4.612, "c": 10.349}, "sites": [["Na", "4a", 0, 0.75, 0.125], ["Tb", "4b", 0, 0.25, 0.375], ["O", "8e", 0, 0.25, 0.1529]], "relaxed_in": "r²SCAN", "starting_structure": "a calculated one from the Materials Project"}, "values": {"has_imaginary_modes": false, "highest_frequency_cm-1": 582, "optical_frequencies_at_gamma_cm-1": [79, 108, 117, 117, 200, 226, 226, 226, 226, 289, 310, 310, 339, 339, 378, 378, 403, 404, 404, 409, 420], "highest_longitudinal_frequency_at_gamma_cm-1": 578, "frequencies_at_zone_boundary_cm-1": {"q = (1/2, 0, 1/2)": [67, 86, 91, 128, 130, 136, 170, 197, 220, 244, 270, 275, 288, 316, 320, 336, 358, 362, 370, 396, 397, 429, 539, 566], "q = (1/2, 1/2, 0)": [68, 68, 130, 130, 145, 145, 174, 174, 275, 275, 281, 281, 290, 290, 342, 342, 351, 351, 420, 420, 423, 423, 579, 579], "q = (0, 0, 1)": [72, 72, 100, 100, 104, 104, 138, 138, 200, 200, 251, 251, 313, 313, 346, 346, 347, 347, 350, 350, 419, 419, 504, 504]}, "dispersion_cm-1": {"(ζ, 0, 0)": {"ζ = 0": [0, 0, 0, 79, 108, 117, 117, 200, 225, 225, 226, 243, 289, 310, 339, 339, 378, 378, 403, 404, 404, 409, 420, 578], "ζ = 1/4*": [55, 60, 75, 83, 125, 128, 142, 193, 226, 234, 248, 259, 296, 314, 333, 348, 360, 363, 373, 398, 401, 422, 493, 582], "ζ = 1/2": [77, 88, 90, 93, 132, 155, 166, 192, 218, 246, 269, 275, 307, 316, 322, 331, 359, 361, 371, 381, 397, 434, 539, 565], "ζ = 3/4*": [79, 83, 87, 109, 117, 132, 149, 166, 207, 228, 251, 267, 315, 322, 326, 343, 350, 353, 362, 370, 415, 423, 523, 535], "ζ = 1": [72, 72, 100, 100, 104, 104, 138, 138, 200, 200, 251, 251, 313, 313, 346, 346, 347, 347, 350, 350, 419, 419, 504, 504]}, "(ζ, ζ, 0)": {"ζ = 0": [0, 0, 0, 79, 108, 117, 117, 200, 225, 225, 226, 243, 289, 310, 339, 339, 378, 378, 403, 404, 404, 409, 420, 578], "ζ = 1/8*": [39, 40, 75, 76, 112, 124, 131, 194, 231, 238, 241, 242, 292, 319, 335, 344, 368, 371, 373, 406, 408, 414, 471, 578], "ζ = 1/4": [58, 69, 79, 125, 130, 139, 148, 185, 242, 247, 262, 267, 301, 322, 324, 346, 365, 366, 368, 397, 418, 431, 526, 579], "ζ = 3/8*": [65, 68, 110, 136, 146, 149, 157, 179, 261, 268, 280, 281, 292, 302, 324, 344, 360, 364, 393, 406, 426, 435, 563, 580], "ζ = 1/2": [68, 68, 130, 130, 145, 145, 174, 174, 275, 275, 281, 281, 290, 290, 342, 342, 351, 351, 420, 420, 423, 423, 579, 579]}, "(0, 0, ζ)": {"ζ = 0": [0, 0, 0, 108, 117, 117, 121, 200, 225, 225, 226, 226, 310, 310, 339, 339, 378, 378, 403, 404, 404, 409, 420, 536], "ζ = 1/4*": [25, 25, 33, 110, 115, 115, 119, 197, 217, 217, 234, 234, 310, 310, 339, 339, 374, 374, 384, 398, 407, 407, 443, 533], "ζ = 1/2": [47, 47, 63, 111, 111, 113, 116, 186, 209, 209, 243, 243, 311, 311, 340, 340, 357, 364, 364, 384, 413, 413, 467, 527], "ζ = 3/4*": [64, 64, 89, 104, 104, 111, 119, 164, 202, 202, 249, 249, 313, 313, 342, 342, 345, 355, 355, 366, 417, 417, 487, 517], "ζ = 1": [72, 72, 100, 100, 104, 104, 138, 138, 200, 200, 251, 251, 313, 313, 346, 346, 347, 347, 350, 350, 419, 419, 504, 504]}}, "density_of_states": {"bin_width_cm-1": 40, "percent_of_modes": [0, 6, 10, 11, 6, 4, 11, 9, 13, 10, 10, 0, 1, 3, 4]}, "mean_frequency_cm-1": 278, "mean_frequency_by_element_cm-1": {"Na": 215, "Tb": 144, "O": 377}, "debye_temperature_of_the_mean_frequency_K": 534, "widest_gap_cm-1": 0, "zero_point_energy_meV_per_atom": 51.7, "vibrational_free_energy_meV_per_atom": {"50 K": 51, "100 K": 49, "200 K": 38, "298 K": 18, "600 K": -83, "1000 K": -275}, "vibrational_entropy_J_per_K_mol_atoms": {"50 K": 1.8, "100 K": 6.3, "200 K": 15.8, "298 K": 23.6, "600 K": 39.5, "1000 K": 51.9}, "isochoric_heat_capacity_J_per_K_mol_atoms": {"50 K": 3.8, "100 K": 9.7, "200 K": 17.7, "298 K": 21.0, "600 K": 23.8, "1000 K": 24.5}, "isochoric_specific_heat_at_298_K_J_per_g_K": 0.393, "mean_on_site_force_constant_N_per_m": {"Na": 75, "Tb": 241, "O": 143}, "rms_displacement_along_one_axis_at_298_K_Å": {"Na": 0.132, "Tb": 0.066, "O": 0.079}, "rms_displacement_along_one_axis_at_0_K_Å": {"Na": 0.067, "Tb": 0.03, "O": 0.056}, "rms_displacement_by_axis_at_298_K_Å": {"Na": {"c": 0.197, "perpendicular to c": 0.081}, "Tb": {"c": 0.067, "perpendicular to c": 0.066}, "O": {"c": 0.085, "perpendicular to c": 0.075}}}, "ground_state": {"method": "r²SCAN", "program": "our DFT code", "energy_above_hull_meV_per_atom": 0, "magnetic_order_without_4f_moments": "none"}, "notes_on_the_results": {"notes": ["The zone's boundary is listed only where a wave doubles the cell. The softest mode there has 66% of its kinetic energy on Tb and 28% on Na, and moves the atoms mostly along c. Na moves furthest.", "The spectrum has no gap wider than 6 cm⁻¹.", "The remaining notes are on the crystal's structure and ground state.", "Only estimates put some other structures of this formula higher, so one may still be lower. They rest on stored DFT results in VASP's r²SCAN, shifted by a fit to the scale of our DFT code's r²SCAN. Only the shift depends on structures that a learned potential relaxed."]}, "run_times": {"this_property": ["Our DFT code, r²SCAN single point, 21 runs: from 6 s (8 atoms, 128 k-points) to 35 s (16 atoms, 64 k-points) on 4 vCPUs (AMD EPYC), summing to 8.2 min.", "Our DFT code, r²SCAN single point, 21 runs (32 atoms, 32 k-points): 10 to 20 s each on 16 vCPUs (AMD EPYC), summing to 5.6 min.", "Our DFT code, r²SCAN DFPT permittivity and Born charges with their ground state (8 atoms, 75 k-points, 144-point k-mesh for the field's response in a reduced basis, 672-point k-mesh for the sum of the electric susceptibility): 1.7 min on 4 vCPUs (AMD EPYC).", "phonopy, phonon spectrum and thermal properties from given force constants (8 atoms): 3 s on 4 vCPUs (AMD EPYC).", "phonopy, phonon density of states from given force constants (8 atoms): 2 s on 4 vCPUs (AMD EPYC).", "phonopy, phonon dispersion from given force constants (8 atoms): 2 s on 4 vCPUs (AMD EPYC).", "Together these used 2.2 vCPU-hours."]}}